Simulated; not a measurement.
{"formula": "Bi2CdPtO6", "space_group": "R3", "property": "relaxed structure and formation energy", "method": {"name": "r²SCAN", "program": "dft", "known_error": "On oxides and halides in our tests, it missed measured formation enthalpies by 0.07 eV per atom and volumes by 1% on average. Its competing phases and elements may have used any of our builds. Put on one zero, their energies agreed within 0.13 meV per atom in nine of ten, but about one magnetic run in fifty ended in another state."}, "notes": ["A learned potential took the relaxation's first steps, and DFT finished it. No distortion of lower symmetry was looked for, except any that an order of spins or orbitals brings, so the crystal may be unstable against one.", "The values with spin–orbit coupling rest on a further run, with no atom moved. All the others leave it out. In our tests on four compounds of Pb, formation energies lay 0.12 eV per atom below measured enthalpies on average without the coupling, and 0.03 below with it.", "The hull is built from a list of measured and predicted phases of these elements, in the same method. Most of those were relaxed by a learned potential and then loosely by DFT, which in a few left the potential's cell as it was.", "In our tests the cohesive energies of 22 transition metals missed by 0.4 eV per atom on average, and a compound carries its elements' errors in proportion.", "Without spin–orbit coupling, which lowers free atoms of Tl, Pb, Bi and Po, the cohesive energy is too high.", "A label such as Bi1 counts that element's sites, in the structure's order.", "The formation energy is relative to rhombohedral Bi, hcp Cd, fcc Pt and O₂ molecules.", "Our list of phases has no other structure of this formula, so none was compared.", "The gap of an oxide of Zn, Cd, In or tetravalent Sn in r²SCAN is often half the real one."], "structure": {"cell": {"a": 5.821, "c": 14.244}, "sites": [["Bi", "3a", 0, 0, 0], ["Bi", "3a", 0, 0, 0.4906], ["Cd", "3a", 0, 0, 0.2251], ["Pt", "3a", 0, 0, 0.7058], ["O", "9b", 0.0785, 0.3423, 0.776], ["O", "9b", 0.0939, 0.7073, 0.2821]], "relaxed_in": "r²SCAN", "before_relaxation": {"source": "a calculated one from the Alexandria database", "space_group": "R3", "cell": {"a": 5.868, "c": 14.621}, "sites": [["Bi", "3a", 0, 0, 0], ["Bi", "3a", 0, 0, 0.4899], ["Cd", "3a", 0, 0, 0.2233], ["Pt", "3a", 0, 0, 0.7029], ["O", "9b", 0.0701, 0.3392, 0.7733], ["O", "9b", 0.0863, 0.6984, 0.2797]]}}, "values": {"formation_energy_eV_per_atom": -1.065, "energy_above_hull_meV_per_atom": 60, "cohesive_energy_eV_per_atom": 3.9, "band_gap_eV": 1.25, "gap_is_direct": true, "least_direct_gap_eV": 1.25, "density_g_per_cm3": 9.79, "volume_Å3_per_atom": 13.94, "magnetic_order": "none", "formation_energy_with_spin_orbit_eV_per_atom": -0.986, "band_gap_with_spin_orbit_eV": 1.19, "least_direct_gap_with_spin_orbit_eV": 1.2, "dimensions_of_bonding": 3, "is_polar": true, "nearest_neighbours_Å": {"Pt–O": 2.0, "Cd–O": 2.19, "Bi–O": 2.32}, "neighbours": {"Bi1": "6 O (3 at 2.32 and 3 at 2.46 Å)", "Bi2": "6 O (3 at 2.34 and 3 at 2.47 Å)", "Cd": "6 O (3 at 2.19 and 3 at 2.38 Å) [CdO₆ octahedron, angles 77 to 107°]", "Pt": "6 O (3 at 2.00 and 3 at 2.07 Å) [PtO₆ octahedron, angles 83 to 99°]", "O1": "1 Pt at 2.07 Å, 2 Bi at 2.32 and 2.47 Å and 1 Cd at 2.38 Å", "O2": "1 Pt at 2.00 Å, 1 Cd at 2.19 Å and 2 Bi at 2.34 and 2.46 Å"}, "shortest_distances_of_other_pairs_Å": {"Bi–Pt": 3.07, "Bi–Cd": 3.21, "Cd–Pt": 3.96}, "lowest_mixture_of_other_formulas": [{"formula": "Bi2O3", "space_group": "P2_1/c", "share_of_atoms": 0.412, "formation_energy_eV_per_atom": -1.284, "structure_is_from": "the Materials Project"}, {"formula": "Cd2PtO4", "space_group": "Pbam", "share_of_atoms": 0.329, "formation_energy_eV_per_atom": -1.059, "structure_is_from": "OQMD"}, {"formula": "Bi3Pt3O11", "space_group": "Pn-3", "share_of_atoms": 0.2, "formation_energy_eV_per_atom": -0.992, "structure_is_from": "the Materials Project"}, {"formula": "CdPt3O6", "space_group": "Cmmm", "share_of_atoms": 0.059, "formation_energy_eV_per_atom": -0.839, "structure_is_from": "the Materials Project"}], "energy_above_that_mixture_meV_per_atom": 60}, "notes_on_the_results": {"notes": ["Through its 6 O, Bi1 shares a face with 1 Cd, edges with 3 Pt, and corners with 6 Bi (Bi–O–Bi 115 to 122°) and 3 Cd. Through its 6 O, Bi2 shares a face with 1 Pt, edges with 3 Cd, and corners with 6 Bi (Bi–O–Bi 115 to 122°) and 3 Pt. Through its 6 O, Cd shares a face with 1 Bi, edges with 3 Bi, and corners with 3 Bi and 6 Pt. Through its 6 O, Pt shares a face with 1 Bi, edges with 3 Bi, and corners with 3 Bi and 6 Cd.", "No moments survive from a start with parallel spins.", "The band gap is direct, at the zone-boundary point k = (0, 0.5, 1). Here k is in the reciprocal axes of the conventional cell."]}, "run_times": {"relaxation_and_ground_state": ["The learned potential PET-MAD, first guess at the structure, which DFT may not use (10 atoms): 10 s on 4 vCPUs (AMD EPYC).", "r²SCAN single point, 3 runs (10 atoms): from 9 s (50 k-points) to 30 s (7×7×7 k-mesh) on 4 vCPUs (Intel Xeon), summing to 57 s.", "r²SCAN relaxation (10 atoms, 4×4×4 k-mesh, 6 steps): 9 s on 4 vCPUs (Intel Xeon).", "r²SCAN single point with band energies, 3 runs (10 atoms, 4×4×4 k-mesh): from 9 s (bands at 24 k-points) to 35 s (bands at 81 k-points) on 4 vCPUs (Intel Xeon), summing to 56 s.", "r²SCAN+SOC single point with band energies (10 atoms, 50 k-points, bands at 9 k-points): 23 s on 4 vCPUs (Intel Xeon).", "Together these used 10 vCPU-minutes."]}}